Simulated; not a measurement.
{"formula": "Sc6CN2", "space_group": "C2/m", "property": "relaxed structure and formation energy", "method": {"name": "r²SCAN", "program": "dft", "known_error": "On compounds other than oxides and halides in our tests, it missed measured formation enthalpies by 0.06 eV per atom and volumes by 1.6% on average. Its competing phases and elements may have used any of our builds. Put on one zero, their energies agreed within 0.13 meV per atom in nine of ten, but about one magnetic run in fifty ended in another state."}, "notes": ["A learned potential took the relaxation's first steps, and DFT finished it. No distortion of lower symmetry was looked for, except any that an order of spins or orbitals brings, so the crystal may be unstable against one.", "The hull is built from a list of measured and predicted phases of these elements, in the same method. Most of those were relaxed by a learned potential and then loosely by DFT, which in a few left the potential's cell as it was.", "In our tests the cohesive energies of 22 transition metals missed by 0.4 eV per atom on average, and a compound carries its elements' errors in proportion.", "The states at the Fermi level are averaged over about 0.1 eV.", "A label such as Sc1 counts that element's sites, in the structure's order.", "The formation energy is relative to hcp Sc (ferromagnetic in r²SCAN, unlike the real metal; the moments lower that metal by about 40 meV per Sc atom), graphite and N₂ molecules.", "Our list of phases has no other structure of this formula, so none was compared."], "structure": {"cell": {"a": 14.286, "b": 3.256, "c": 6.57, "beta": 104.06}, "sites": [["Sc", "4i", 0.1626, 0, 0.0983], ["Sc", "4i", 0.1722, 0, 0.5711], ["Sc", "4i", 0.4947, 0, 0.7598], ["C", "2a", 0, 0, 0], ["N", "4i", 0.3315, 0, 0.6635]], "relaxed_in": "r²SCAN", "before_relaxation": {"source": "a calculated one from the Alexandria database", "space_group": "C2/m", "cell": {"a": 14.307, "b": 3.265, "c": 6.582, "beta": 103.95}, "sites": [["Sc", "4i", 0.1627, 0, 0.0979], ["Sc", "4i", 0.172, 0, 0.5713], ["Sc", "4i", 0.4951, 0, 0.7598], ["C", "2a", 0, 0, 0], ["N", "4i", 0.3316, 0, 0.6635]]}}, "values": {"formation_energy_eV_per_atom": -1.15, "energy_above_hull_meV_per_atom": 22, "cohesive_energy_eV_per_atom": 5.75, "band_gap_eV": 0.0, "states_at_fermi_level_per_eV_per_atom": 0.54, "unenhanced_sommerfeld_coefficient_mJ_per_K2_per_mol_of_atoms": 1.27, "density_g_per_cm3": 3.47, "volume_Å3_per_atom": 16.47, "magnetic_order": "none", "dimensions_of_bonding": 3, "is_polar": false, "nearest_neighbours_Å": {"Sc–N": 2.21, "Sc–C": 2.25}, "neighbours": {"Sc1": "2 N at 2.25 Å, 1 C at 2.25 Å and 12 Sc at 3.08 to 3.50 Å", "Sc2": "3 N (1 at 2.21 and 2 at 2.23 Å) and 12 Sc at 3.08 to 3.50 Å", "Sc3": "2 C at 2.26 Å, 1 N at 2.26 Å and 12 Sc at 3.10 to 3.49 Å", "C": "6 Sc (2 at 2.25 and 4 at 2.26 Å) [CSc₆ octahedron, angles 87 to 93°]", "N": "6 Sc at 2.21 to 2.26 Å [NSc₆ octahedron, angles 87 to 94°]"}, "lowest_mixture_of_other_formulas": [{"formula": "Sc6N5", "space_group": "C2/m", "share_of_atoms": 0.489, "formation_energy_eV_per_atom": -2.002, "structure_is_from": "Alexandria"}, {"formula": "Sc2C", "space_group": "R-3m", "share_of_atoms": 0.333, "formation_energy_eV_per_atom": -0.579, "structure_is_by_analogy": true}, {"formula": "Sc", "share_of_atoms": 0.178}], "energy_above_that_mixture_meV_per_atom": 22}, "notes_on_the_results": {"notes": ["Through its 1 C and 2 N, Sc1 shares edges with 3 Sc, and corners with 9 Sc (Sc–N/C–Sc 93 to 180°). Through its 3 N, Sc2 shares edges with 3 Sc, and corners with 9 Sc (Sc–N–Sc 92 to 180°). Through its 2 C and 1 N, Sc3 shares edges with 3 Sc, and corners with 9 Sc (Sc–N/C–Sc 92 to 180°).", "The relaxed crystal is itself among the listed phases, one from Alexandria.", "No lower state came from starting with parallel spins."]}, "run_times": {"relaxation_and_ground_state": ["The learned potential PET-MAD, first guess at the structure, which DFT may not use (9 atoms): 11 s on 4 vCPUs (Intel Xeon).", "r²SCAN single point, 2 runs (9 atoms): 10 s (240 k-points, light settings) and 20 s (80 k-points, spin-polarised) on 4 vCPUs (AMD EPYC).", "r²SCAN single point, 3 runs (9 atoms): from 7 s to 7 s (both of those: 240 k-points, spin-polarised, light settings) on 16 vCPUs (AMD EPYC), summing to 21 s.", "r²SCAN relaxation (9 atoms, 288 k-points, 5 steps): 11 s on 16 vCPUs (AMD EPYC).", "r²SCAN single point with band energies (9 atoms, 288 k-points, bands at 404 k-points): 10 s on 16 vCPUs (AMD EPYC).", "Together these used 14 vCPU-minutes."]}}